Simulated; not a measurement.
{"formula": "Ba2Cu3O4Cl2", "space_group": "I4/mmm", "property": "relaxed structure and ground state", "method": {"name": "LAK", "program": "VASP 6.6.1", "in_general": "The crystal is relaxed with density functional theory in VASP, a plane-wave PAW code, using LAK, a meta-GGA functional, with spin. DFT starts from a learned potential's guess (PET-MAD or PET-OMat) where that lies near the starting structure, and from the starting structure too where the guess goes far. A few collinear magnetic orders are tried wherever a moment survives, and the relaxation keeps the starting symmetry unless such an order lowers it. All this is at 0 K, for perfectly ordered crystals, without zero-point energy, spin–orbit coupling, a Hubbard U or long-range dispersion forces. VASP gives the energies, forces and stresses, and our own optimiser moves the atoms and the cell, with the stress corrected for the finite cutoff."}, "structure": {"cell": {"a": 5.56, "c": 14.192}, "sites": [["Ba", "4e", 0, 0, 0.3612], ["Cu", "2a", 0, 0, 0], ["Cu", "4c", 0, 0.5, 0], ["O", "8h", 0.2479, 0.2479, 0], ["Cl", "4d", 0, 0.5, 0.25]], "relaxed_in": "LAK", "starting_structure": "a measured one from the Crystallography Open Database", "before_relaxation": {"space_group": "I4/mmm", "cell": {"a": 5.517, "c": 13.808}, "sites": [["Ba", "4e", 0, 0, 0.36], ["Cu", "2a", 0, 0, 0], ["Cu", "4c", 0, 0.5, 0], ["O", "8h", 0.25, 0.25, 0], ["Cl", "4d", 0, 0.5, 0.25]]}}, "values": {"volume_Å3_per_atom": 19.95, "density_g_per_cm3": 4.54, "formation_energy_eV_per_atom": -1.897, "band_gap_eV": 0.2, "least_direct_gap_eV": 1.2, "magnetic_order": "ferrimagnetic", "net_spin_moment_μB_per_formula_unit": 1.0, "largest_atomic_spin_moment_μB": 0.69}, "measured": ["Measured at an unlisted temperature: a = 5.517 Å and c = 13.808 Å (Kipka and Müller-Buschbaum, Zeitschrift für anorganische und allgemeine Chemie, 1976; COD 2002172). The relaxed volume is 4.4% larger. In the measured cell, the relaxed fractional coordinates put every atom within 0.02 Å of its measured place."], "notes_on_the_results": {"notes": ["Relaxed Ba₂Cu₃O₄Cl₂: space group I4/mmm, 11 atoms in the primitive cell, 19.95 Å³ per atom, 4.54 g/cm³", "Neighbours: Ba has 4 O at 2.80 Å and 4 Cl at 3.20 Å. Cu1 has 4 O at 1.95 Å [CuO₄ square]. Cu2 has 4 O at 1.97 Å [CuO₄ square]. O has 3 Cu (1 at 1.95 and 2 at 1.97 Å) and 2 Ba at 2.80 Å. Cl has 4 Ba at 3.20 Å. The shortest Cu–Cu distance is 2.78 Å, Ba–Cu 3.41 Å and Ba–Ba 3.94 Å.", "Formation energy: −1.897 eV per atom, from bcc Ba (space group Im-3m), fcc Cu (space group Fm-3m), O₂ molecules and Cl₂ molecules.", "Magnetism: undecided, since the lowest states are too close to rank with confidence. One has opposed spins and no net moment, and the results here are for another, which is ferrimagnetic, with a net moment of 1.00 μB per formula unit (μ₀M = 0.053 T). Spins are opposed in half of the Cu1–Cu2 pairs at 2.78 Å and in all of the Cu2–Cu2 pairs at 3.93 Å. The pairs that O bridges at over 140° are Cu–O–Cu at 3.93 Å (179°), all opposed. The moments within atomic spheres, whose radii are about 0.4 of each atom's shortest bond and so grow with it, are Cu1 0.69, Cu2 ±0.58, O 0.09 μB.", "No state is clearly lower than this one, of those found from nine collinear starts. On the structure relaxed from parallel spins, rougher runs with fewer k-points give the states these energies in meV per Cu, by the share of pairs that are opposed: this order (half of Cu1–Cu2 at 2.78 Å, all of Cu2–Cu2 at 3.93 Å and all at 7.13 Å), −99; half of Cu1–Cu2 at 2.78 Å, all of Cu2–Cu2 at 3.93 Å and none at 7.13 Å, −91; half of Cu1–Cu2 at 2.78 Å, half of Cu2–Cu2 at 3.93 Å and all at 7.13 Å, −27; parallel (0.2 to 0.7 μB on Cu), 0. With each relaxed and with the full k-points, this state lies 100 meV per Cu below parallel spins. The list leaves out further states, from −26 up.", "Band gap (LAK): 0.20 eV, indirect, from the zone-boundary point k = (0, 0, 1) to the zone-boundary point k = (0.5, 0.5, 0.5). Both edges belong to the majority spin. The least direct gap within one spin is 1.20 eV, at the zone-boundary point k = (0.5, 0.5, 0.5). Here k is in the reciprocal axes of the conventional cell."]}, "run_times": {"this_calculation": ["VASP, LAK single point, 11 runs (light settings): from 2.1 min (11 atoms, 75 k-points) to 30 min (22 atoms, 32 k-points, spin-polarised) on 4 vCPUs (AMD EPYC), summing to 2.3 h.", "VASP, LAK single point, 3 runs (spin-polarised): from 2.9 min (11 atoms, 200 k-points) to 14 min (22 atoms, 64 k-points) on 16 vCPUs, summing to 20 min.", "The learned potential PET-OMat, finite-difference Hessian to precondition DFT's relaxation, 3 runs: from 8 s to 10 s (both of those: 11 atoms) on 4 vCPUs (Intel Xeon), summing to 26 s.", "VASP, LAK relaxation, 3 runs (spin-polarised, 4 steps): from 6.3 min (11 atoms, 147 k-points) to 23 min (22 atoms, 32 k-points) on 16 vCPUs, summing to 38 min.", "VASP, LAK single point with band energies (11 atoms, 128 k-points, bands at 139 k-points, spin-polarised): 9.7 min on 16 vCPUs (AMD EPYC).", "Together these used 28 vCPU-hours."]}}